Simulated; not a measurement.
{"fragment": "NiCpN", "formula": "NiC5H5N", "abbreviations": {"Cp": "cyclopentadienyl, C5H5"}, "face": "NiAl(100)", "about": "Part of a network of reactions for the thermal atomic layer deposition of NiAl on itself. The slab was cut from the crystal at rev-vdW-DF2's lattice (a = 2.881 Å), and is 8.6 Å thick, with its lowest 57% of atoms held and Al outermost. In rev-vdW-DF2 its surface energy is 26% above that of the lowest face that was tried, (110), at chemical potentials midway between those of the film's equilibria with its two neighbouring solids. In rev-vdW-DF2's tests of this slab with Cl, CO and an adatom, a finer k-mesh than the energies' moved an energy of adsorption by up to 0.02 eV (1.4%), a wider cell (where the site was the same) by 0.007 eV (0.4%), and more held layers by 0.03 eV (1.9%), where the percentages are of those energies' mean size.", "method": "Plane-wave PAW DFT. rev-vdW-DF2 made the structures and vibrations, from starts that learned potentials proposed, and r²SCAN+rVV10, optB88-vdW and RPBE are single points on those structures. optB88-vdW is close kin to rev-vdW-DF2, so their agreement shows little, and RPBE has no dispersion, so it binds large fragments too weakly. A star marks what is adsorbed. Each fragment is alone in its cell on a clean face, where a film that grows is crowded and rough. Energies are electronic, with no zero-point energy unless they say so. The slab is Al48Ni36, with its lowest 48 atoms held, in a cell of 1.00 nm² by 25 Å, with a dipole correction. Its k-mesh is 2×2 shifted for structures and 3×3 shifted for energies, which are extrapolated from a Gaussian smearing of 0.2 eV. Each energy had a search for lower electronic states. rev-vdW-DF2's also tested for a magnet, and the other methods have spin only where it found one. Free molecules and solids were relaxed in rev-vdW-DF2 too, in cells and meshes of their own, and each method has one cutoff for them and the slab. Atoms count as bonded within 1.22 times the sum of their covalent radii plus 0.1 Å, and hollows of different stacking aren't told apart. Wavenumbers are with the slab held still, so by the reduced mass the stretch of a bond to one of its atoms is too low, by up to about half where that atom is much the lighter.", "search": "The learned potential PET-MAD relaxed 112 starts, which were made by docking it at random sites. It then tried 96 changes to the lowest. Another learned potential relaxed 144 more starts. DFT relaxed 5 of the proposed structures.", "known_errors": ["Against 9 binding energies of H, O and small molecules on Ru, Rh and Ir, derived from measurements, the mean absolute error was 0.33 eV (29% of the mean size) in rev-vdW-DF2, 0.49 (43%) in r²SCAN+rVV10, 0.33 (29%) in optB88-vdW and 0.29 (25%) in RPBE. In rev-vdW-DF2, all of them were too strong. RPBE's error is mostly that of NH₃ and two alkanes, which it binds too weakly or not at all. In rev-vdW-DF2, 7 differences between them of over 0.2 eV (0.61 on average) were 25% off, and 100% had the right sign. So rev-vdW-DF2 missed our pass mark (0.2 eV and 25%, with differences under 50% off and 85% right in sign). Trends between faces are barely tested. No measured case had a halogen, a precursor or a large ligand, or was on Mo or a compound.", "In all 26 whole reactions that were checked against tabulated enthalpies (of metal halides, carbonyls and RuO₄), all four methods put the way from the gaseous precursor to the film too far uphill, by a mean 1.6 to 1.9 eV a molecule (47% to 57% of the mean size). Their spread doesn't show this error, and how it's shared among the steps is unknown.", "A random 75 early fragments were searched again, about three times as hard and from another seed. In rev-vdW-DF2 that found a state over 0.1 eV lower (3% of a mean formation energy) in 6 of them, by at most 0.8 eV. The larger ones among them had had about 50 to 65 starts on PET-MAD, where later ones have 112."], "first_starts_that_became_something_else_on_PET-MAD": {"Ni(Cp)* + N*": 2, "Ni(cyclo[CCHCHCHCH])N* + H*": 1, "Ni([CH]1[CH][N]2[CH][CH][CH]12)*": 1}, "formation_energy_eV": {"reaction": "Ni(solid) + 5 CH4(g) + NH3(g) → NiCpN* + 9 H2(g)", "rev-vdW-DF2": 4.09, "r²SCAN+rVV10": 4.96, "optB88-vdW": 3.85, "RPBE": 6.01, "range": "2.16 eV, 46% of their mean size (1.11 eV without RPBE)", "signs": "agree"}, "in_rev-vdW-DF2": {"bonded": "Ni to 3 Al; C to 1 Al (×3); N to 3 Al", "bonds_to_the_slab_Å": {"Ni1–Al(s)": [2.24, 2.77, 2.79], "C2–Al(s)": [2.05], "C8–Al(s)": [2.06], "C10–Al(s)": [2.04], "N12–Al(s)": [1.88, 2.04, 2.04]}, "own_bonds_Å": {"Ni1–C4": 2.07, "C2–C4": 1.51, "Ni1–C6": 2.07, "C4–C6": 1.4, "C6–C8": 1.51, "C2–C10": 1.57, "C8–C10": 1.57, "Ni1–N12": 1.85}, "bader_charge_e": -4.13, "bader_charges_e": {"Ni1": -0.08, "C2": -0.58, "C4": -0.13, "C6": -0.13, "C8": -0.58, "C10": -0.6, "N12": -2.06}, "work_function_eV": {"clean": 4.22, "with_it": 3.88}, "largest_move_of_a_slab_atom_Å": 0.31, "poses_and_their_eV_above_it_on_the_structures_mesh": [["Ni to 3 Al; C to 1 Al (×3); N to 3 Al", 0.0], ["Ni to 2 Al; C to 1 Al (×2); N to 2 Al", 0.05], ["Ni to 4 Al; C to 1 Al (×4); N to 2 Al", 0.17]], "structure_Å": "Ni1 0.00 0.00 1.73; C2 3.13 -0.62 2.01; H3 3.72 -1.32 2.62; C4 1.80 -0.34 2.69; H5 1.38 -1.05 3.40; C6 1.52 1.03 2.68; H7 0.84 1.53 3.39; C8 2.62 1.81 2.00; H9 2.89 2.70 2.60; C10 3.81 0.79 1.91; H11 4.48 0.94 2.78; N12 -1.54 -0.31 0.76; Al(s) -0.75 -2.04 0.02; Al(s) -1.52 1.60 0.04; Al(s) 0.94 0.21 -0.29; Al(s) 3.17 -1.40 0.11; Al(s) 2.35 2.54 0.09; Al(s) 4.78 1.01 0.13; Al(s) -3.22 -0.66 -0.02"}, "run_times": ["a search for a fragment's poses with the learned potential PET-MAD (96 atoms): 1,071 s on 16 vCPUs (Intel Xeon).", "relaxations with a learned potential, and not DFT (96 atoms): 21 s on one shared H100.", "rev-vdW-DF2 relaxation of a slab, 6 runs (84 to 96 atoms): 53 to 696 s each on 16 vCPUs (AMD EPYC, Intel Xeon).", "rev-vdW-DF2 single point on a slab, with a search for lower electronic states, 4 runs (84 to 96 atoms): 25 to 516 s each on 16 vCPUs (AMD EPYC, Intel Xeon).", "r²SCAN+rVV10 single point on a slab, with a search for lower electronic states, 2 runs (84 to 96 atoms): 107 to 214 s each on 16 vCPUs (AMD EPYC, Intel Xeon).", "optB88-vdW single point on a slab, with a search for lower electronic states, 2 runs (84 to 96 atoms): 37 to 78 s each on 16 vCPUs (AMD EPYC, Intel Xeon).", "RPBE single point on a slab, with a search for lower electronic states, 2 runs (84 to 96 atoms): 27 to 58 s each on 16 vCPUs (AMD EPYC, Intel Xeon).", "rev-vdW-DF2 force constants of an adsorbate by finite differences in the DFT code, 2 runs (96 atoms): 620 to 809 s each on 16 vCPUs (Intel Xeon)."]}